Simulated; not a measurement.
{"formula": "Cs2ZnRu(CN)6", "space_group": "Fm-3m", "property": "phonon spectrum", "method": {"name": "harmonic phonons by finite displacements in r²SCAN", "program": "Our DFT code for the forces and phonopy 4.13 for the interpolation, with our own scripts for the force constants and sums", "known_error": "In our tests of r²SCAN, 11 of 136 crystals with a measured structure had an imaginary mode, and in 7 crystals whose lowest mode was at 20i to 73i cm⁻¹, VASP's lay within 9 cm⁻¹ of it."}, "notes": ["The force constants are from frozen waves at 6 distinct wavevectors, on a superlattice that is at least 21 Å across.", "The LO–TO splitting is from Born charges and ε∞ found by perturbation theory in our DFT code with r²SCAN.", "The zone's boundary is listed only where a wave doubles the cell.", "The dispersion's lines are in the reciprocal axes of the conventional cell, and run from Γ up to the wave that doubles the primitive cell. A point with * is interpolated, which is least sure for the lowest branches, and can make a real mode imaginary. At ζ = 0 the longitudinal modes have their shift for that direction.", "A negative frequency is an imaginary one.", "The remaining notes are on the crystal's structure and ground state.", "The gap in r²SCAN is typically 20 to 30% too narrow, by our tests."], "caution": "Some of these results are doubtful; see the notes after them.", "structure": {"cell": {"a": 10.602}, "sites": [["Cs", "8c", 0.25, 0.25, 0.25], ["Zn", "4a", 0, 0, 0], ["Ru", "4b", 0.5, 0.5, 0.5], ["C", "24e", 0.3102, 0, 0], ["N", "24e", 0.2002, 0, 0]], "relaxed_in": "r²SCAN", "starting_structure": "a calculated one from the Materials Cloud three-dimensional crystals database, as copied in the data set Massive Atomic Diversity"}, "values": {"has_imaginary_modes": true, "most_imaginary_frequency_cm-1": -33, "most_imaginary_at": "Γ", "highest_frequency_cm-1": 2212, "optical_frequencies_at_gamma_cm-1": [-33, -33, -33, 32, 32, 32, 33, 33, 33, 151, 151, 151, 155, 155, 155, 214, 214, 214, 227, 227, 227, 331, 331, 331, 427, 427, 427, 464, 464, 480, 480, 480, 496, 496, 496, 532, 567, 567, 567, 2134, 2134, 2134, 2147, 2147, 2212], "frequencies_at_zone_boundary_cm-1": {"X": [-31, 24, 24, 24, 32, 32, 43, 43, 49, 60, 77, 77, 145, 145, 151, 151, 168, 168, 180, 180, 194, 194, 196, 231, 331, 356, 356, 432, 432, 438, 464, 474, 474, 475, 480, 497, 498, 498, 519, 567, 567, 570, 2135, 2135, 2137, 2146, 2168, 2209], "L": [27, 27, 29, 29, 34, 35, 58, 58, 64, 102, 102, 114, 114, 119, 132, 142, 145, 145, 177, 177, 223, 223, 224, 235, 340, 343, 343, 410, 410, 460, 476, 476, 477, 489, 489, 494, 498, 498, 503, 566, 566, 572, 2128, 2128, 2152, 2152, 2156, 2210]}, "dispersion_cm-1": {"(ζ, 0, 0)": {"ζ = 0": [-32, -32, -32, 0, 0, 0, 32, 32, 32, 33, 33, 53, 151, 151, 151, 155, 155, 179, 214, 214, 227, 227, 227, 231, 331, 331, 331, 427, 427, 429, 464, 464, 480, 480, 480, 496, 496, 496, 532, 567, 567, 572, 2134, 2134, 2147, 2147, 2154, 2212], "ζ = 1/3*": [-33, 11, 11, 29, 29, 30, 31, 31, 35, 35, 37, 84, 147, 147, 151, 155, 155, 158, 204, 204, 223, 224, 224, 228, 331, 338, 338, 420, 428, 428, 464, 478, 478, 480, 482, 496, 497, 497, 525, 567, 567, 572, 2134, 2134, 2142, 2146, 2159, 2211], "ζ = 1/2": [-32, 16, 16, 28, 31, 31, 37, 37, 42, 53, 53, 110, 135, 143, 143, 151, 156, 156, 199, 199, 215, 217, 217, 229, 331, 344, 344, 420, 429, 429, 464, 477, 477, 480, 491, 496, 497, 497, 518, 567, 567, 571, 2134, 2134, 2140, 2146, 2162, 2210], "ζ = 1": [-31, 24, 24, 24, 32, 32, 43, 43, 49, 60, 77, 77, 145, 145, 151, 151, 168, 168, 180, 180, 194, 194, 196, 231, 331, 356, 356, 432, 432, 438, 464, 474, 474, 475, 480, 497, 498, 498, 519, 567, 567, 570, 2135, 2135, 2137, 2146, 2168, 2209]}, "(ζ, ζ, 0)": {"ζ = 0": [-32, -32, -32, 0, 0, 0, 32, 32, 32, 33, 33, 53, 151, 151, 151, 155, 155, 179, 214, 214, 227, 227, 227, 231, 331, 331, 331, 427, 427, 429, 464, 464, 480, 480, 480, 496, 496, 496, 532, 567, 567, 572, 2134, 2134, 2147, 2147, 2154, 2212], "ζ = 1/2": [21, 28, 28, 28, 36, 38, 40, 51, 56, 59, 97, 114, 122, 134, 138, 139, 156, 159, 182, 183, 213, 215, 222, 229, 342, 342, 345, 410, 432, 432, 476, 477, 478, 487, 491, 497, 497, 498, 505, 566, 568, 571, 2128, 2135, 2141, 2152, 2161, 2209], "ζ = 1": [-31, 24, 24, 24, 32, 32, 43, 43, 49, 60, 77, 77, 145, 145, 151, 151, 168, 168, 180, 180, 194, 194, 196, 231, 331, 356, 356, 432, 432, 438, 464, 474, 474, 475, 480, 497, 498, 498, 519, 567, 567, 570, 2135, 2135, 2137, 2146, 2168, 2209]}, "(ζ, ζ, ζ)": {"ζ = 0": [-32, -32, -32, 0, 0, 0, 32, 32, 32, 33, 33, 53, 151, 151, 151, 155, 155, 179, 214, 214, 227, 227, 227, 231, 331, 331, 331, 427, 427, 429, 464, 464, 480, 480, 480, 496, 496, 496, 532, 567, 567, 572, 2134, 2134, 2147, 2147, 2154, 2212], "ζ = 1/4*": [21, 21, 30, 31, 31, 32, 35, 35, 37, 55, 55, 83, 138, 148, 148, 149, 149, 169, 191, 191, 222, 225, 225, 235, 336, 338, 338, 417, 417, 441, 476, 476, 479, 480, 480, 495, 497, 497, 520, 566, 566, 572, 2132, 2132, 2149, 2149, 2155, 2211], "ζ = 1/2": [27, 27, 29, 29, 34, 35, 58, 58, 64, 102, 102, 114, 114, 119, 132, 142, 145, 145, 177, 177, 223, 223, 224, 235, 340, 343, 343, 410, 410, 460, 476, 476, 477, 489, 489, 494, 498, 498, 503, 566, 566, 572, 2128, 2128, 2152, 2152, 2156, 2210]}}, "density_of_states": {"bin_width_cm-1": 200, "percent_of_modes": [42, 14, 31, 0, 0, 0, 0, 0, 0, 0, 10, 2], "percent_imaginary": 0.6}, "mean_frequency_cm-1": null, "zero_point_energy_meV_per_atom": null, "vibrational_entropy_J_per_K_mol_atoms": null, "isochoric_heat_capacity_J_per_K_mol_atoms": null}, "ground_state": {"method": "r²SCAN", "program": "our DFT code", "energy_above_hull_meV_per_atom": 0, "magnetic_order": "none"}, "notes_on_the_results": {"notes": ["There are imaginary modes at 3 of the 6 wavevectors that were calculated. The lowest calculated mode is 33i cm⁻¹ at Γ. It has 76% of its kinetic energy on N and 24% on C. N moves furthest. So the crystal would distort at 0 K, unless zero-point motion prevents it. Heat can make such a structure stable, which harmonic phonons can't show.", "The optical frequencies at Γ are without the shift of the longitudinal modes, which takes none above the highest.", "The sums over the modes don't count as values, since they need every mode to be real. With every imaginary mode, which is 0.6% of all, taken as a real one of the same size, the sums over the zone give a mean frequency of 500 cm⁻¹, a zero-point energy of 93.0 meV per atom, and at 298 K an entropy of 27.6 and a heat capacity of 18.3 J/(K·mol of atoms). The lowest gap in the spectrum runs from 235 to 331 cm⁻¹."]}, "run_times": {"this_property": ["Our DFT code, r²SCAN single point, 7 runs (16 atoms, 4×4×4 k-mesh): 14 to 31 s each on 4 vCPUs (AMD EPYC), summing to 3.1 min.", "Our DFT code, r²SCAN single point, 30 runs: from 18 s (32 atoms, 32 k-points) to 58 s (64 atoms, 16 k-points) on 16 vCPUs (AMD EPYC), summing to 16 min.", "Our DFT code, r²SCAN DFPT permittivity and Born charges with their ground state (16 atoms, 3×3×3 k-mesh, further k-points of its own for the field's response): 23 s on 4 vCPUs (AMD EPYC).", "phonopy, phonon spectrum and thermal properties from given force constants (16 atoms): 3 s on 4 vCPUs (AMD EPYC).", "phonopy, phonon density of states from given force constants (16 atoms): 4 s on 4 vCPUs (AMD EPYC).", "phonopy, phonon dispersion from given force constants (16 atoms): 2 s on 4 vCPUs (AMD EPYC).", "Together these used 4.5 vCPU-hours."]}}